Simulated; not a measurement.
{"formula": "InSnF3", "space_group": "Cmc2_1", "property": "electric field gradients and quadrupole couplings", "method": {"name": "r²SCAN+rVV10", "program": "dft", "known_error": "In our tests on 74 crystals, 83 quadrupole couplings of various elements lay typically 10% from the measured ones, and within 25% four times in five, though small ones can be far off."}, "notes": ["The gradients are for atoms at rest. Vzz is the tensor's principal value of largest size. A coupling is the size of eQVzz/h, for the isotope's tabulated quadrupole moment Q (Stone, IAEA, INDC(NDS)-0833, 2021). A site's number counts its element's sites in the structure's order.", "Spin–orbit coupling is left out, which can move the gradients at and beside In and Sn. In our tests it moved some heavy elements' by next to nothing, and Bi's in Bi₂Se₃ by over half.", "The remaining notes are on the crystal's structure and ground state.", "The gap of a halide in r²SCAN+rVV10 is typically 25 to 35% too narrow, by our tests."], "caution": "The crystal's structure or ground state is in some doubt; see the notes after the results.", "values": {"sites": {"In": {"Vzz_1e21_V_per_m2": -9.17, "asymmetry": 0.2, "Vzz_axis": "at 44° to its shortest bond (to F)", "isotope": "115In", "quadrupole_coupling_size_MHz": 171, "highest_NQR_line_MHz": 28.5}, "Sn": {"Vzz_1e21_V_per_m2": -18.7, "asymmetry": 0.53}, "F1": {"Vzz_1e21_V_per_m2": -6.67, "asymmetry": 0.31}, "F2": {"Vzz_1e21_V_per_m2": -4.36, "asymmetry": 0.19}, "F3": {"Vzz_1e21_V_per_m2": 6.76, "asymmetry": 0.08}}}, "structure": {"cell": {"a": 3.629, "b": 15.592, "c": 6.467}, "sites": [["In", "4a", 0, 0.1536, 0], ["Sn", "4a", 0, 0.413, 0.0034], ["F", "4a", 0, -0.0005, 0.5759], ["F", "4a", 0, 0.1676, 0.6311], ["F", "4a", 0, 0.4224, 0.3292]], "relaxed_in": "r²SCAN+rVV10", "starting_structure": "a calculated one from the Alexandria database"}, "ground_state": {"method": "r²SCAN+rVV10", "program": "dft", "energy_above_hull_meV_per_atom": 116, "magnetic_order": "none"}, "notes_on_the_results": {"notes": ["By Löwdin's projections, In's p orbital along the axis of Vzz holds 0.37 electrons, and the two across it 0.26 each on average. These counts move charge from anions to cations, so they compare only between sites with like neighbours, and to about 0.03 electron. In our tests an imbalance of under 0.2 electron followed the gradient poorly.", "The remaining notes are on the crystal's structure and ground state.", "The crystal's relaxation moved far from the starting structure."]}, "run_times": {"this_property": ["r²SCAN+rVV10 single point with electric field gradients (10 atoms, 200 k-points): 36 s on 4 vCPUs (Intel Xeon).", "r²SCAN+rVV10 single point (10 atoms, 200 k-points): 20 s on 4 vCPUs (AMD EPYC).", "Together these used 3.7 vCPU-minutes."]}}